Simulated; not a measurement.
{"property": "hyperfine couplings of a paramagnetic defect, as ESR and ENDOR would see them", "host": "bixbyite In₂O₃", "formula": "In2O3", "defect": "F on a site of O next to Mg on a site of In", "symbol": "F_O–Mg_In", "charge": 1, "spin_S": "1/2", "lies_on": "site 1 of In's 2 kinds (6 O at a mean 2.18 Å in the crystal)", "method": "Every coupling is calculated by DFT, and not measured, in the plane-wave PAW program VASP 6.6.1 (a patched build), with the tensors as in Szász, Hornos, Marsman and Gali (Phys. Rev. B 88, 075202). Each is under its method's name: the screened hybrid HSE06; DD-PBE0, an unscreened hybrid with a share of 1/ε∞ = 0.232 of exact exchange (with ε∞ from r²SCAN in our DFT code); the meta-GGA r²SCAN; or the GGA PBEsol. With less exact exchange a trapped carrier tends to spread further. The cell has 160 sites, on r²SCAN's lattice from our DFT code, with the Γ point alone, a cutoff of 405 eV and the PAW files F, In_d, Mg_pv and O. The starting structure and the spin came from an earlier search over sites, shapes and spins, in r²SCAN and HSE06 in our DFT code. HSE06 relaxed it at that spin, aiming at forces under 0.05 eV/Å. Each method was then made self-consistent at that one structure and spin, from HSE06's orbitals. The contact term includes VASP's perturbative term for the core's polarisation at F and O, which VASP finds with a GGA's potential in every method. It leaves out the frozen core's polarisation at In and Mg. The calculation is scalar-relativistic, with no spin–orbit coupling, and so has no g shift and no orbital term. It has no vibrations either. Nuclear spins, moments and abundances are from EasySpin's table, after Stone (IAEA INDC(NDS)-0658 and 0650).", "lab_check": "For nuclei other than transition-metal guests' own, the method passed its check against 73 measured couplings of 45 centres: HSE06's median error in a coupling's size was 7%, with 65 within 30%. DD-PBE0's was 7%, r²SCAN's 10% and PBEsol's 19%. HSE06's median error in 16 measured quadrupole couplings' sizes was 8%, and 58 of 71 centres had the point group of their source's model. Signs weren't checked, and many of the measured values were read from abstracts or from others' tables. Another 8 measured centres have no finished calculation.", "known_error": "In tests in HSE06 on a few centres, the largest coupling of the atom with the most spin changed by up to 7% in a cell twice as large (5 centres, in SiC, AlN, Si₃N₄ and HfO₂), by up to 3% with a higher cutoff and finer grids (9 centres), and by under 1% when relaxed further (10). In the first two of those tests, weaker couplings changed by up to 11% and 6%. All of those were at the Γ point. For five more centres in smaller cells of InGaZnO₄, In₂O₃ and ZnO, three of them at a mean-value point, the higher cutoff and finer grids changed none by over 4%. In narrower gaps the spin reaches further, and the errors are larger: for Se⁺ in Si, in PBEsol, 512 sites on a mesh changed the nearest Si's coupling by about 20%, and a weaker one by over a factor of two. Each PAW file was tested on a few small radicals or free ions, against all-electron X2C in PySCF in the same functional, with the coupling's operator by our own code. Each isotope below has VASP's error in a for the worst test with s-like spin, and for the worst with pure p or d spin, whose a comes from polarisation alone, where there was such a test. Those errors are percentages of the all-electron HSE06 value, and a positive one lies on the side away from zero. With p or d spin, much of r²SCAN's and PBEsol's difference from HSE06 in a is this error in the core's treatment, so b and the atoms' spins compare the functionals more fairly. The field gradients weren't tested in that way. Quadrupole couplings of B, Zn, Ga, Ge and In may be somewhat off. Searching 61 defects again, with three times the random moves, found a lower state at 7 of their 183 stable charges (4%).", "definitions": "Couplings are for H = S·A·I, with the state's whole spin S, and include the sign of the isotope's magnetic moment. The isotropic part a is the contact term. The axial part b is half of the dipolar principal value of largest size, so an axial tensor has a + 2b along its axis and a − b across it. At g = 2, 28.0 MHz splits a line by 1 mT. Vzz is the electric field gradient's principal value of largest size, and η is |Vxx − Vyy|/|Vzz|. In the methods other than HSE06, b and Vzz are from the principal values whose axes lie nearest to HSE06's. An atom's spin is the net spin, in electrons, of all the space that is nearer to it than to any other atom, so a vacancy's is shared among its neighbours. The parts by angular momentum are those within its PAW sphere, which misses much of a diffuse orbital and can take in some of a neighbour's. Places are in Å from the defect's middle. They and the axes are in the Cartesian frame of the primitive cell below. A small v is a vacancy.", "structure_in_HSE06": {"in_words": "One F lies on a 4-fold site of O, with 1 Mg at 2.14 Å, 3 In at 2.23 to 2.42 Å and 5 O at 2.72 to 2.85 Å. One Mg lies on a 6-fold site of In, with 5 O at 2.07 to 2.22 Å and 1 F at 2.14 Å. Those two atoms are 2.14 Å apart.", "atoms_as_element_x_y_z_spin": ["F 0.39 -0.72 -0.69 0.00", "Mg -0.39 0.72 0.69 0.00", "O -1.42 2.11 1.83 0.05", "O 0.93 -0.27 1.94 0.00", "O -1.82 -0.63 1.51 0.00", "O 0.96 1.99 -0.40 0.00", "O -1.66 1.49 -0.97 0.81", "In -0.48 -1.89 -2.38 0.00", "In 2.18 -1.52 0.68 0.00", "In 1.80 0.78 -1.96 0.00", "O 0.98 -0.65 -3.40 0.00", "O 3.20 -0.31 -0.82 0.00", "O -1.38 -2.95 -0.80 0.00"]}, "spin_on_all_atoms_by_element": {"HSE06": {"F": 0.0, "In": -0.03, "Mg": 0.0, "O": 1.03}, "DD-PBE0": {"F": 0.0, "In": -0.03, "Mg": 0.0, "O": 1.03}, "r²SCAN": {"F": 0.0, "In": -0.03, "Mg": 0.0, "O": 1.03}, "PBEsol": {"F": 0.0, "In": -0.02, "Mg": 0.0, "O": 1.02}}, "isotopes": {"¹⁹F": {"I": "1/2", "γ/2π_MHz/T": 40.078, "natural_abundance_percent": 100.0, "tests_on_radicals": {"with s-like spin": {"all_electron_a_in_HSE06_MHz": 999, "VASP's_error_percent": {"HSE06": -1, "r²SCAN": 7, "PBEsol": 0}}, "with pure p spin": {"all_electron_a_in_HSE06_MHz": 153, "VASP's_error_percent": {"HSE06": 32, "r²SCAN": 205, "PBEsol": 59}}, "VASP's_error_in_b_in_HSE06_percent": 1}}, "²⁵Mg": {"I": "5/2", "γ/2π_MHz/T": -2.608, "Q_barn": 0.199, "natural_abundance_percent": 10.0, "tests_on_radicals": {"with s-like spin": {"all_electron_a_in_HSE06_MHz": -177, "VASP's_error_percent": {"HSE06": 0, "r²SCAN": -6, "PBEsol": 0}}, "VASP's_error_in_b_in_HSE06_percent": 1}}, "¹⁷O": {"I": "5/2", "γ/2π_MHz/T": -5.774, "Q_barn": -0.0256, "natural_abundance_percent": 0.038, "tests_on_radicals": {"with s-like spin": {"all_electron_a_in_HSE06_MHz": -275, "VASP's_error_percent": {"HSE06": 3, "r²SCAN": 15, "PBEsol": 6}}, "with pure p spin": {"all_electron_a_in_HSE06_MHz": -58.8, "VASP's_error_percent": {"HSE06": 5, "r²SCAN": 69, "PBEsol": 19}}, "VASP's_error_in_b_in_HSE06_percent": 2}}, "¹¹⁵In": {"I": "9/2", "γ/2π_MHz/T": 9.386, "Q_barn": 0.77, "natural_abundance_percent": 95.71, "tests_on_radicals": {"with s-like spin": {"all_electron_a_in_HSE06_MHz": 3007, "VASP's_error_percent": {"HSE06": -3, "r²SCAN": 0, "PBEsol": 1}}, "with pure p spin": {"all_electron_a_in_HSE06_MHz": -489, "VASP's_error_percent": {"HSE06": -3, "r²SCAN": 2, "PBEsol": -2}}, "VASP's_error_in_b_in_HSE06_percent": 0}}}, "about_the_shells": "No symmetry was imposed on the runs. The approximate point group has those of the crystal's operations that keep the nearby atoms within 0.07 Å (0.2 Å in a flexible network, if its bonds match), and the main spins and their couplings within 15%, in HSE06 or on a mesh if one was run. Spins and tensors are averaged over it, since the supercell and its k-point often have less symmetry than the defect. Where they split like nuclei by more than that, the group found is too low. A shell is the nuclei of one element that lie about as far from the defect's middle and whose principal values match within about 5% of the largest, by symmetry or by chance. Its values are their mean, and its place, neighbours and axis are those of one of them. Only the defect's own atoms, those with the most spin and the most strongly coupled are given, and none that lies nearly as close to the defect's image in the next cell. The values are for one frozen structure, whose spin can be gathered on fewer atoms than ESR finds. A real centre that hops or tunnels between like distortions shows their average, and one on another of the host's sites may differ.", "approximate_point_group": "C1", "shells": [{"nucleus": "¹⁹F", "count": 1, "role": "the defect's own", "place_Å": "0.39 -0.72 -0.69", "from_the_nearest_atom_with_the_most_spin_Å": 3.02, "neighbours": "1 Mg at 2.14 Å and 3 In at 2.23 to 2.42 Å", "spin_on_each_atom": {"HSE06": 0.001, "DD-PBE0": 0.001, "r²SCAN": 0.0, "PBEsol": 0.0}, "spin_in_its_sphere_in_HSE06": {"p": 0.001}, "isotropic_a_MHz": {"HSE06": -3.84, "DD-PBE0": -4.04, "r²SCAN": -5.3, "PBEsol": -5.29}, "core's_part_of_a_in_HSE06_MHz": -2.09, "axial_b_MHz": {"HSE06": 5.31, "DD-PBE0": 5.27, "r²SCAN": 4.25, "PBEsol": 3.12}, "principal_values_in_HSE06_MHz": [-9.21, -9.09, 6.79], "axis_of_b_in_HSE06": "0.70 -0.70 0.14"}, {"nucleus": "²⁵Mg", "count": 1, "role": "the defect's own", "place_Å": "-0.39 0.72 0.69", "from_the_nearest_atom_with_the_most_spin_Å": 2.22, "neighbours": "5 O at 2.07 to 2.22 Å and 1 F at 2.14 Å", "spin_on_each_atom": {"HSE06": -0.004, "DD-PBE0": -0.004, "r²SCAN": -0.004, "PBEsol": -0.003}, "spin_in_its_sphere_in_HSE06": {"s": -0.001, "p": -0.001}, "isotropic_a_MHz": {"HSE06": 1.75, "DD-PBE0": 1.72, "r²SCAN": 1.66, "PBEsol": 1.6}, "axial_b_MHz": {"HSE06": -0.22, "DD-PBE0": -0.22, "r²SCAN": -0.16, "PBEsol": -0.14}, "principal_values_in_HSE06_MHz": [1.97, 1.96, 1.31], "axis_of_b_in_HSE06": "0.55 -0.37 0.75", "quadrupole_coupling_eQVzz/h_MHz": {"HSE06": 7.02, "DD-PBE0": 6.96, "r²SCAN": 6.51, "PBEsol": 6.28}, "η_in_HSE06": 0.09}, {"nucleus": "¹⁷O", "count": 1, "role": "the one with the most spin in HSE06", "place_Å": "-1.66 1.49 -0.97", "neighbours": "2 In at 2.19 to 2.29 Å and 1 Mg at 2.22 Å", "spin_on_each_atom": {"HSE06": 0.81, "DD-PBE0": 0.802, "r²SCAN": 0.685, "PBEsol": 0.525}, "spin_in_its_sphere_in_HSE06": {"s": 0.011, "p": 0.651}, "isotropic_a_MHz": {"HSE06": -43.4, "DD-PBE0": -41.8, "r²SCAN": -82.2, "PBEsol": -21.4}, "core's_part_of_a_in_HSE06_MHz": 103, "axial_b_MHz": {"HSE06": -120, "DD-PBE0": -119, "r²SCAN": -103, "PBEsol": -76.5}, "principal_values_in_HSE06_MHz": [-283, 77.1, 75.4], "axis_of_b_in_HSE06": "-0.43 0.61 0.66", "quadrupole_coupling_eQVzz/h_MHz": {"HSE06": -14.1, "DD-PBE0": -14.0, "r²SCAN": -11.6, "PBEsol": -8.09}, "η_in_HSE06": 0.15}, {"nucleus": "¹¹⁵In", "count": 1, "place_Å": "-3.02 2.93 0.67", "from_the_nearest_atom_with_the_most_spin_Å": 2.57, "neighbours": "5 O at 2.08 to 2.19 Å", "spin_on_each_atom": {"HSE06": -0.005, "DD-PBE0": -0.005, "r²SCAN": -0.006, "PBEsol": -0.001}, "spin_in_its_sphere_in_HSE06": {"s": -0.009, "p": -0.008, "d": 0.008}, "isotropic_a_MHz": {"HSE06": -225, "DD-PBE0": -220, "r²SCAN": -215, "PBEsol": -129}, "axial_b_MHz": {"HSE06": 1.21, "DD-PBE0": 1.2, "r²SCAN": 1.18, "PBEsol": 1.05}, "principal_values_in_HSE06_MHz": [-227, -226, -223], "axis_of_b_in_HSE06": "0.25 0.75 0.62", "quadrupole_coupling_eQVzz/h_MHz": {"HSE06": 136, "DD-PBE0": 135, "r²SCAN": 125, "PBEsol": 120}, "η_in_HSE06": 0.6}, {"nucleus": "¹¹⁵In", "count": 1, "place_Å": "-3.41 0.66 -1.99", "from_the_nearest_atom_with_the_most_spin_Å": 2.19, "neighbours": "6 O at 2.14 to 2.19 Å", "spin_on_each_atom": {"HSE06": -0.009, "DD-PBE0": -0.009, "r²SCAN": -0.009, "PBEsol": -0.007}, "spin_in_its_sphere_in_HSE06": {"s": -0.005, "p": -0.007, "d": -0.001}, "isotropic_a_MHz": {"HSE06": -126, "DD-PBE0": -125, "r²SCAN": -130, "PBEsol": -113}, "axial_b_MHz": {"HSE06": -3.25, "DD-PBE0": -3.27, "r²SCAN": -3.34, "PBEsol": -2.2}, "principal_values_in_HSE06_MHz": [-133, -124, -122], "axis_of_b_in_HSE06": "0.99 0.06 0.09", "quadrupole_coupling_eQVzz/h_MHz": {"HSE06": -94.5, "DD-PBE0": -94.0, "r²SCAN": -86.9, "PBEsol": -88.8}, "η_in_HSE06": 0.09}, {"nucleus": "¹¹⁵In", "count": 1, "place_Å": "-0.37 3.26 -1.63", "from_the_nearest_atom_with_the_most_spin_Å": 2.29, "neighbours": "6 O at 2.12 to 2.29 Å", "spin_on_each_atom": {"HSE06": -0.006, "DD-PBE0": -0.005, "r²SCAN": -0.005, "PBEsol": -0.004}, "spin_in_its_sphere_in_HSE06": {"s": -0.002, "p": -0.005, "d": -0.001}, "isotropic_a_MHz": {"HSE06": -53.2, "DD-PBE0": -52.0, "r²SCAN": -53.9, "PBEsol": -61.0}, "axial_b_MHz": {"HSE06": -2.32, "DD-PBE0": -2.28, "r²SCAN": -2.33, "PBEsol": -2.12}, "principal_values_in_HSE06_MHz": [-57.9, -51.9, -49.9], "axis_of_b_in_HSE06": "0.75 0.60 -0.27", "quadrupole_coupling_eQVzz/h_MHz": {"HSE06": 179, "DD-PBE0": 178, "r²SCAN": 159, "PBEsol": 144}, "η_in_HSE06": 0.52}, {"nucleus": "¹¹⁵In", "count": 1, "place_Å": "-2.99 -1.50 -4.52", "from_the_nearest_atom_with_the_most_spin_Å": 4.83, "neighbours": "6 O at 2.13 to 2.30 Å", "spin_on_each_atom": {"HSE06": 0.0, "DD-PBE0": 0.0, "r²SCAN": 0.0, "PBEsol": 0.002}, "spin_in_its_sphere_in_HSE06": {"s": -0.002, "d": 0.002}, "isotropic_a_MHz": {"HSE06": -41.3, "DD-PBE0": -41.9, "r²SCAN": -64.2, "PBEsol": -60.0}, "axial_b_MHz": {"HSE06": 1.23, "DD-PBE0": 1.31, "r²SCAN": 1.77, "PBEsol": 2.4}, "principal_values_in_HSE06_MHz": [-42.7, -42.4, -38.9], "axis_of_b_in_HSE06": "0.49 0.62 0.61", "quadrupole_coupling_eQVzz/h_MHz": {"HSE06": -99.4, "DD-PBE0": -99.3, "r²SCAN": -95.6, "PBEsol": -96.9}, "η_in_HSE06": 0.88}, {"nucleus": "¹⁷O", "count": 1, "place_Å": "-1.77 -0.25 -3.03", "from_the_nearest_atom_with_the_most_spin_Å": 2.7, "neighbours": "4 In at 2.14 to 2.30 Å", "spin_on_each_atom": {"HSE06": 0.082, "DD-PBE0": 0.085, "r²SCAN": 0.117, "PBEsol": 0.129}, "spin_in_its_sphere_in_HSE06": {"s": 0.002, "p": 0.076}, "isotropic_a_MHz": {"HSE06": -12.2, "DD-PBE0": -11.8, "r²SCAN": -17.8, "PBEsol": -6.53}, "core's_part_of_a_in_HSE06_MHz": 12.6, "axial_b_MHz": {"HSE06": -14.7, "DD-PBE0": -15.2, "r²SCAN": -20.0, "PBEsol": -20.6}, "principal_values_in_HSE06_MHz": [-41.5, 2.68, 2.31], "axis_of_b_in_HSE06": "0.12 0.63 0.77", "quadrupole_coupling_eQVzz/h_MHz": {"HSE06": -1.35, "DD-PBE0": -1.36, "r²SCAN": -1.4, "PBEsol": -1.29}, "η_in_HSE06": 0.69}], "agreement_between_methods": {"about": "Each is against HSE06. The overlap is 1 − Σ|s − s′|/Σ(|s| + |s′|) over all atoms, and is 1 where their spins are the same. The counts and the mean are over the shells above that have a principal value of 5 MHz or more in HSE06, and the mean is of the changes' sizes, in the principal value whose axis lies nearest to that of HSE06's largest. DD-PBE0 has nearly HSE06's share of exact exchange in this host, so their agreement is little test.", "DD-PBE0": {"overlap_of_the_atoms'_spins": 0.99, "shells_with_the_same_sign_of_a": "7 of 7", "same_strongest_shell": true, "mean_change_in_the_largest_principal_value_percent": 2}, "r²SCAN": {"overlap_of_the_atoms'_spins": 0.88, "shells_with_the_same_sign_of_a": "7 of 7", "same_strongest_shell": true, "mean_change_in_the_largest_principal_value_percent": 16}, "PBEsol": {"overlap_of_the_atoms'_spins": 0.73, "shells_with_the_same_sign_of_a": "7 of 7", "same_strongest_shell": true, "mean_change_in_the_largest_principal_value_percent": 25}}, "host_crystal": {"space_group": "Ia-3", "primitive_cell_Å": ["5.0785 5.0785 5.0785", "5.0785 -5.0785 -5.0785", "-5.0785 5.0785 -5.0785"], "supercell_matrix": [[-1, 1, 0], [-1, -1, -2], [-1, -2, -1]], "nearest_image_Å": 14.4}, "run_times": ["a rough start in PBEsol or PBEsol+U, an HSE06 relaxation, and the couplings in HSE06 and then in the three other methods, in VASP (160 atoms): 4,039 s on 32 vCPUs (AMD EPYC)."]}